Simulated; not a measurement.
{"formula": "TaV3Se8", "space_group": "R-3m", "property": "magnetic ground state among collinear orders", "method": {"name": "r²SCAN+rVV10", "program": "dft", "known_error": "On metals of V to Ni other than oxides and halides in our tests, it told rightly whether a magnet has a net moment or is an antiferromagnet in 82 of 96, made strong magnets' net moments 14% too large on average, and gave moments to 13 of 22 that have no magnetic order. Its competing phases and elements may have used any of our builds. Put on one zero, their energies agreed within 0.13 meV per atom in nine of ten, but about one magnetic run in fifty ended in another state."}, "notes": ["The moments are spins alone, and a site's is that within a sphere whose radius is about 0.4 of its atom's shortest bond.", "A label such as Se1 counts that element's sites, in the structure's order.", "The values with spin–orbit coupling rest on a further run, with no atom moved and the spins started along c. All the others leave it out.", "The polarisation is averaged over about 0.1 eV.", "Moments that are too large can reverse the polarisation's sign, as they do in iron.", "In our tests, without rVV10, r²SCAN made most magnetic metals' net moments too large, a few by over half. A weak moment can be several times too large, and even a large one may not be real.", "Without a U, r²SCAN+rVV10 can turn an insulating sulfide or selenide with moments into a metal, as r²SCAN did GaV₄S₈ in our tests, though most such metals had no gap in HSE06 either."], "caution": "Some of these results are doubtful; see the notes after them.", "structure": {"cell": {"a": 6.917, "c": 18.927}, "sites": [["Ta", "3a", 0, 0, 0], ["V", "9e", 0.5, 0, 0], ["Se", "6c", 0, 0, 0.2533], ["Se", "18h", 0.1642, 0.8358, 0.5841]], "relaxed_in": "r²SCAN+rVV10", "starting_structure": "a calculated one from the Alexandria database"}, "values": {"magnetic_order": "ferromagnetic", "kind_of_order_is_decided_in_this_method": false, "net_moment_μB_per_formula_unit": 4.11, "magnetisation_T": 0.18, "site_moments_μB": {"Ta": 0.13, "V": 1.44, "Se1": -0.15, "Se2": -0.09}, "spin_polarisation_at_fermi_level_percent": 78, "with_spin_orbit": {"sizes_of_spin_moments_μB": {"V": 1.44, "Se": 0.11}, "net_spin_moment_μB_per_formula_unit": 4.11}, "without_it_on_the_same_k_points": {"sizes_of_spin_moments_μB": {"V": 1.44, "Se": 0.11}, "net_spin_moment_μB_per_formula_unit": 4.1}, "list_of_orders": [{"order": "parallel spins", "energy_meV_per_magnetic_atom": 0}, {"order": "spins opposed in none of the V–V pairs at 3.46 Å and all at 6.62 Å", "energy_meV_per_magnetic_atom": 3.6}, {"order": "spins opposed in 1/3 of the V–V pairs at 3.46 Å and 1/6 at 6.62 Å", "energy_meV_per_magnetic_atom": 41}, {"order": "spins opposed in 1/3 of the V–V pairs at 3.46 Å and 1/3 at 6.62 Å", "energy_meV_per_magnetic_atom": 44}]}, "ground_state": {"method": "r²SCAN+rVV10", "program": "dft", "energy_above_hull_meV_per_atom": 17}, "notes_on_the_results": {"notes": ["By their coarse meshes of k-points, the list's energies can be several meV off.", "The magnetic order is undecided, since the lowest states are too close to rank with confidence. One of them has opposed spins and no net moment, and the values are for another.", "This is the lowest state found from 14 collinear starts. The list's distances and energies, per V, are from rougher runs with fewer k-points, on the structure relaxed from parallel spins. With the two compared states relaxed and with the full k-points, the best other state lies 3.5 meV per V higher. The list leaves out further states, from +49 up."]}}